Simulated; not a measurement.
{"formula": "TlAg2F6", "space_group": "P2_1/c", "property": "magnetic ground state among collinear orders", "method": {"name": "r²SCAN", "program": "dft", "known_error": "On oxides and halides that come out as metals without a U in our tests, it told rightly whether a magnet has a net moment or is an antiferromagnet in 25 of 44, and gave moments to 32 of 38 that have no magnetic order. Its competing phases and elements may have used any of our builds. Put on one zero, their energies agreed within 0.13 meV per atom in nine of ten, but about one magnetic run in fifty ended in another state."}, "notes": ["The moments are spins alone, and a site's is that within a sphere whose radius is about 0.4 of its atom's shortest bond.", "A label such as F1 counts that element's sites, in the structure's order.", "The values with spin–orbit coupling rest on a further run, with no atom moved and the spins started along c. All the others leave it out.", "Without a U, r²SCAN can turn an insulating oxide or halide with moments into a metal.", "r²SCAN can give a metal moments that are too large, or that the real one lacks, and can choose the wrong order."], "caution": "Some of these results are doubtful; see the notes after them.", "structure": {"cell": {"a": 5.99, "b": 4.952, "c": 11.391, "beta": 119.31}, "sites": [["Tl", "2a", 0, 0, 0], ["Ag", "4e", 0.3157, 0.0414, 0.8181], ["F", "4e", 0.0094, 0.2566, 0.849], ["F", "4e", 0.2909, 0.7091, 0.4759], ["F", "4e", 0.3451, 0.1887, 0.1737]], "relaxed_in": "r²SCAN", "starting_structure": "a calculated one from the Alexandria database"}, "values": {"magnetic_order": "ferromagnetic", "kind_of_order_is_decided_in_this_method": false, "net_moment_μB_per_formula_unit": 1.0, "magnetisation_T": 0.079, "site_moments_μB": {"Ag": 0.33, "F1": 0.04, "F2": 0.04, "F3": 0.08}, "spin_polarisation_at_fermi_level_percent": -100, "whole_band_gap_of_the_insulating_spin_eV": 1.55, "with_spin_orbit": {"sizes_of_spin_moments_μB": {"Ag": 0.32}, "net_spin_moment_μB_per_formula_unit": 0.98}, "without_it_on_the_same_k_points": {"sizes_of_spin_moments_μB": {"Ag": 0.33}, "net_spin_moment_μB_per_formula_unit": 1.0}, "list_of_orders": [{"order": "parallel spins", "energy_meV_per_magnetic_atom": 0}, {"order": "spins opposed in all of the Ag–Ag pairs at 3.64 Å, none at 4.09 Å, none at 4.13 Å and all at 6.34 Å", "energy_meV_per_magnetic_atom": 2.4}, {"order": "spins opposed in all of the Ag–Ag pairs at 3.64 Å, none at 4.09 Å, all at 4.13 Å and none at 6.34 Å", "energy_meV_per_magnetic_atom": 4.2}, {"order": "spins opposed in none of the Ag–Ag pairs at 3.64 Å, none at 4.09 Å, all at 4.13 Å and all at 6.34 Å", "energy_meV_per_magnetic_atom": 4.5}]}, "ground_state": {"method": "r²SCAN", "program": "dft", "energy_above_hull_meV_per_atom": 64}, "notes_on_the_results": {"notes": ["By their coarse meshes of k-points, the list's energies can be several meV off.", "The polarisation is averaged over about 0.1 eV, and is negative since it favours the minority spin.", "The magnetic order is undecided, since the lowest states are too close to rank with confidence. One of them has opposed spins and no net moment, and the values are for another.", "This is the lowest state found from 21 collinear starts. The list's distances and energies, per Ag, are from rougher runs with fewer k-points, on the structure relaxed from parallel spins. With the full k-points, and relaxed only where that promised a gain, the best other state lies 2.3 meV per Ag higher. The list leaves out further states, from +13.6 up.", "It is a half-metal, with its gap in the majority spin."]}}